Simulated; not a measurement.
{"formula": "Mg2SnO4", "space_group": "Imma", "property": "point defect", "of": {"defect": "Sn on Mg's site", "site": ["Mg", "4c", 0.25, 0.25, 0.25]}, "method": {"name": "HSE06 supercell at one k-point, with the atoms held where r²SCAN left them after a search in PBEsol, and corrected for its size", "program": "VASP 6.6.1, with our DFT code for the band gap and the permittivities, and pydefect 0.10.1 for the correction"}, "notes": ["Charges from +2 to 0 were calculated, in a supercell of 84 atoms whose images lie 10.5 Å apart. There, at one mean-value k-point, away from Γ, VASP relaxed eleven defect structures with PBEsol, and then, with r²SCAN, the best at each charge that the defect held. A relaxation stops, often at its first step in the second functional, once it is predicted to gain under 4 meV more in the first or 8 meV in the second, and that gain is counted. One that runs out of steps may have up to 50 meV left. The size correction (after Kumagai and Oba) uses a static permittivity of 7.5 to 8.8 by axis. Of two sites it is on the one that is lowest at a charge of +2, by 0.54 eV in PBEsol. Its other charges were started only there, and on another site its levels may differ.", "Only the nearest neighbours are listed, so longer bonds may be left out.", "The remaining notes are on the crystal's structure and ground state.", "The gap in r²SCAN is typically 20 to 30% too narrow, by our tests."], "caution": "Some of these results are doubtful; see the notes after them.", "structure": {"cell": {"a": 6.046, "b": 6.216, "c": 8.596}, "sites": [["Mg", "4c", 0.25, 0.25, 0.25], ["Mg", "4e", 0, 0.25, 0.6371], ["Sn", "4a", 0, 0, 0], ["O", "8h", 0, 0.0181, 0.2357], ["O", "8i", 0.2334, 0.25, 0.0037]], "relaxed_in": "r²SCAN", "starting_structure": "a calculated one from the Materials Project"}, "values": {"host_band_gap_eV": 4.48, "stable_charges": null, "transition_levels": [{"charges": "+2/+1", "above_valence_band_eV": null, "below_conduction_band_eV": null}, {"charges": "+1/0", "above_valence_band_eV": null, "below_conduction_band_eV": null}]}, "ground_state": {"method": "r²SCAN", "program": "our DFT code", "energy_above_hull_meV_per_atom": 10, "magnetic_order": "none"}, "notes_on_the_results": {"notes": ["VASP then ran HSE06 on two of the defect's structures and on the perfect cell, with the atoms held. Those are the states that were stable in r²SCAN or might become so, and the hybrid hasn't tested any other charge. The valence-band top is the perfect cell's highest level, moved by r²SCAN's step from its k-point to the true top, and the gap of 4.5 eV is HSE06's by our DFT code. These values leave out spin–orbit coupling, which hardly changes the ground state's gap.", "As the Fermi level rises through the gap, the defect's charge seems to go from +2 to +1, then 0. (+2/+1) isn't settled: at a charge of +1, the study in r²SCAN, with self-interaction taken out, traps its electron, and the hybrid binds it less than that study does, and by under 0.6 eV if at all, on a structure from that study. (+1/0) isn't settled: at a charge of +1, the study in r²SCAN, with self-interaction taken out, traps its electron, and the hybrid binds it less than that study does, and by under 0.6 eV if at all, on a structure from that study. It isn't known whether the defect can turn negative.", "Counting from the valence-band top, the study from r²SCAN's energies, in the same gap, has (+2/+1) at 3.61 eV; (+1/0) not settled. That study's energy at a charge of +1 isn't plain r²SCAN's, whose self-interaction tends to spread a carrier. The trapped electron's energy is taken from its orbital, as calculated in the same structure without that carrier. Not all of that study's levels are settled.", "At a charge of +2, it has 6 O at 2.07 to 2.10 Å, where Mg had 6 O at 2.09 to 2.12 Å.", "With self-interaction taken out, the study in r²SCAN traps an electron 0.87 eV from the conduction-band bottom, at a charge of +1. Methods can differ by half an eV or more on such a carrier, even on one structure.", "These further numbers aren't settled. A state at a charge of +1 isn't counted, since a carrier is bound less than in r²SCAN with its self-interaction taken out. If it is counted, then by HSE06's own states, at +2 and +1, (+2/+1) lies 0.24 eV below the conduction-band bottom.", "HSE06 often makes so wide a gap too narrow, by a few tenths of an eV or, in the widest, by over 2 eV, so levels may lie further from one edge or both than is given, and one just inside the true gap may be missed.", "The remaining notes are on the crystal's structure and ground state.", "The crystal lies 10 meV per atom above another structure of this formula, one from Alexandria in space group P4_122."], "on_the_method": {"known_error": "This sort of defect wasn't checked systematically, but donors' levels deeper than 0.1 eV were 0.3 eV from measured ones on average, and anion vacancies' 0.5 eV."}}, "run_times": {"this_property": ["Our DFT code, r²SCAN single point (14 atoms, 4×4×4 k-mesh): 9 s on 4 vCPUs (AMD EPYC).", "Our DFT code, HSE06 single point with band energies (14 atoms, 3×3×3 k-mesh, bands at 1 k-point): 14 s on 16 vCPUs (AMD EPYC).", "Our DFT code, r²SCAN single point with band energies (14 atoms, 5×5×5 k-mesh, bands at 4 k-points): 11 s on 4 vCPUs (AMD EPYC).", "Our DFT code, r²SCAN DFPT Γ-point phonons, permittivity and Born charges with their ground state (14 atoms, 4×4×4 k-mesh, further k-points of its own for the field's response): 23 s on 16 vCPUs (AMD EPYC).", "pydefect, finite-size charge corrections, 16 runs: 1 to 6 s each on 4 vCPUs (AMD EPYC), summing to 62 s.", "Its runs, timed or not, include those on the perfect crystal, and the semilocal search for the defect's structures."]}}